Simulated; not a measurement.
{"film": "amorphous In–Zn oxide (In:Zn = 2:1)", "defect": "one H in an oxygen vacancy", "method": "Plane-wave PAW DFT in VASP 6.6.1, with the potentials In_d, Ga_d_GW, Zn, O and H, at 450 eV, in a periodic amorphous cell of about 72 metal atoms, made self-consistent at the one k-point (¼, ¼, ¼). Each run begins with a rough one in PBEsol, which in a charged cell gives a BRMIX warning, as it starts from neutral atoms. Every run is a single point at a structure that r²SCAN relaxed in our DFT code, in a cell that a learned potential had quenched. A defect's structure is a minimum from a search about one site. It needn't be the lowest there, nor its charge the stable one. The cell has one defect for about 100 O, and a uniform background cancels any charge. Its O are matched to the perfect film's by the least movement, which also names any vacant site, and a distance from the defect is from the nearest of that site and its H. r²SCAN and LAK are meta-GGAs, and HSE06 is a screened hybrid. A shift is a core electron's binding energy, as XPS sees it, less its element's mean in the perfect cell. An initial-state shift has no hole, and is that of the depth of r²SCAN's 1s level, for the metals too. A shift with the hole comes from the cost in total energy of taking an electron from one atom's O 1s, In 3d, Ga 2p or Zn 2p shell and out of the cell, while the valence electrons relax, without spin, and the atoms and the other core electrons are held. That cost less the 1s level's depth is set against its mean over eight O, or two atoms of that metal, drawn at random from the perfect cell, and the difference is added to the initial-state shift. A defect's cell is aligned with the perfect one on the levels of the half of the atoms that lie furthest from the defect. The atoms described are any hydroxyl's O, the nearest metal to any H on metal and, where electrons are trapped, the nearby metal or pair of metals whose spheres gain most s electrons in r²SCAN. Beside an H, those must also match the metals that hold the electrons in our DFT code. If that leaves no O or no metal, the most changed one is added, which is that within 4 Å whose 1s level the defect moves most, up or down. In, Ga and Zn count as bonded to O within 2.65, 2.35 and 2.5 Å, and to H within 2.45, 2.2 and 2.25, and H to O within 1.3.", "film's_making": "The film is modelled by 8 cubic, periodic and stoichiometric cells of 168 atoms, with no surface and no hydrogen of their own. A learned potential cooled each from a melt, at 30 K/ps from 1,900 to 700 K, at no pressure. Most compositions were cooled more slowly, but those like this one then tend to crystallise. r²SCAN relaxed the cells to zero pressure, though a cube keeps a shear stress of about 1 GPa, and aged them: it put a vacancy (neutral, and +2) or a proton at each O, or a hydride beside each metal atom, relaxed, undid that and relaxed again, and kept any form that was over 0.04 eV lower with no O–O or metal–metal bond. A wider search can still find lower ones. A sputtered or ALD film isn't made so, and its structure may differ.", "known_errors": "An initial-state shift can have the wrong sign beside a defect: in our first 450 or so defects, r²SCAN's hole added 0.4 to 1.0 eV at a hydroxyl, and took 0.3 to 1.0 eV from a metal with trapped electrons, 0.2 ± 0.1 from a hydride's metal and 0.1 ± 0.2 from an O beside a vacancy. Beside a charged defect that was alone, with no free carriers, the shifts would be roughly 0.2 eV higher for each positive charge and lower for each negative one, which can be 100% of them, and that isn't added. The few drawn atoms leave the zero of the shifts with a hole unsure by about 0.04 eV, or 8% of a shift of 0.5 eV. In five defects' cells, a cutoff of 600 eV or four k-points moved r²SCAN's shifts by at most 0.01 eV, or 2% of their mean size. Between gases, such shifts were within about 5% of those of PySCF with all electrons, though each metal had only two or three gases. No larger cell was tried, and no second code has repeated a film.", "lab_check": "Against hydroxyls' measured O 1s shifts in eight crystalline hydroxides and oxyhydroxides, r²SCAN's were 14% (0.16 eV) off on average, mostly too small, which passes our bar of 25%. LAK's and HSE06's were 12% off. In amorphous InGaZnO₄, ZnGa₂O₄ and ZnAl₂O₄, seven separations of O 1s from a metal's line, less the same in that metal's own oxide, were 92% (0.23 eV) off in r²SCAN, which misses that bar, though the sources themselves scatter by 0.1 to 0.3 eV. The shifts of metal–metal bonds in GaSe and InSe had the right sign and were 33% too small, but are too few for a test. No shift at a vacancy or a hydride was checked.", "series": "XPS shifts: single H atoms in oxygen vacancies in amorphous In–Zn oxide (In:Zn = 2:1)", "cell": {"name": "cell 5, site 156", "atoms_with_no_defect": "In48 Zn24 O96", "side_Å": 12.98, "film's_density_g/cm³": 6.48}, "charge": "+1", "hydrogen_is": "H on metal", "metals_about_the_vacant_site_in_the_perfect_film": "In4", "atoms_within_4_Å_of_the_defect_or_described_below,_by_their_numbers_in_this_cell,_xyz_in_Å": "the vacant site: 0.24 -0.13 0.57; H 167: 0.00 0.00 0.00; In 31: -1.14 1.37 0.01; In 41: 0.89 -1.94 -0.50; In 16: 2.07 0.35 1.99; O 147: 2.45 -1.13 0.61; O 98: -0.29 -2.57 1.14; O 148: 0.26 0.45 3.12; In 2: -0.45 -1.51 2.87; O 161: 1.46 2.39 1.41; O 117: -2.25 1.03 -1.77; O 103: -0.30 -2.14 -2.21; O 110: -0.07 2.91 -1.13; O 133: -3.07 0.64 0.81; In 4: -2.10 -0.94 -2.54; O 157: -1.59 2.75 1.47; Zn 50: 0.68 2.02 -2.81; O 165: -2.72 -2.21 -0.42; O 162: -2.48 -0.86 2.94; Zn 71: -0.03 2.95 2.62; O 85: 1.15 0.31 -3.53; Zn 49: -3.36 -1.26 1.16; O 136: 2.70 -1.97 -1.99; O 149: 1.41 -2.57 3.37; Zn 70: -1.68 -3.63 0.37", "about_this_form": ["This form is a minimum in r²SCAN, but not in HSE06. Relaxing it in HSE06 in our DFT code led to another structure, with a move of 0.5 Å. All values here, HSE06's included, are at r²SCAN's structure."], "atoms": [{"line": "O 1s of atom 148", "is": "the most changed O within 4 Å", "neighbours_(and_how_many_O_each_metal_has)": "In at 2.10 Å (5 O), In at 2.13 Å (5 O), In at 2.20 Å (5 O)", "from_the_defect_Å": 2.62, "in_the_perfect_film": "In at 2.13 Å (5 O), In at 2.15 Å (6 O), In at 2.23 Å (6 O), Zn at 2.32 Å (5 O)", "moved_from_there_Å": 0.22, "initial-state_shift_in_r²SCAN_eV": 0.38, "of_which_the_change_from_the_perfect_film_eV": 0.38, "shift_with_the_hole_eV": {"r²SCAN": 0.31, "LAK": 0.34, "HSE06": 0.34}}, {"line": "In 3d of atom 31", "is": "the nearest metal to an H on metal", "neighbours": "O at 2.06, 2.12, 2.20 and 2.21 Å; H at 1.79 Å; nearest metal Zn at 3.25 Å", "from_the_defect_Å": 1.79, "in_the_perfect_film": "O at 2.07, 2.07, 2.11, 2.20 and 2.22 Å; nearest metal Zn at 3.23 Å", "moved_from_there_Å": 0.06, "initial-state_shift_in_r²SCAN_eV": 0.32, "of_which_the_change_from_the_perfect_film_eV": 0.32, "shift_with_the_hole_eV": {"r²SCAN": 0.23, "LAK": 0.22, "HSE06": 0.2}}], "other_atoms_within_4_Å": {"columns": "the atom (and its neighbours), its distance from the defect in Å, its initial-state shift in r²SCAN, and the change in that from the perfect film, in eV", "rows": ["In 41 (5 O and 1 H, was 6 O) 2.20 0.32 0.21", "In 16 (5 O, was 6 O) 2.37 0.27 0.25", "O 147 (In3, was In4) 2.43 -0.24 0.24", "O 98 (In2Zn2) 2.56 0.09 0.36", "In 2 (5 O, was 6 O) 2.77 0.00 -0.02", "O 161 (In2Zn2) 2.93 0.09 0.30", "O 117 (In4) 3.04 0.47 0.05", "O 103 (In3) 3.09 0.35 0.18", "O 110 (In2Zn2) 3.13 0.61 -0.02", "O 133 (In3Zn) 3.24 -0.30 0.08", "In 4 (6 O) 3.43 0.46 0.10", "O 157 (In3Zn) 3.50 -0.12 0.06", "Zn 50 (4 O) 3.52 0.12 -0.06", "O 165 (In2Zn2) 3.53 0.18 -0.05", "O 162 (In3Zn) 3.68 0.18 -0.04", "Zn 71 (4 O, was 5 O) 3.71 0.14 0.14", "O 85 (InZn2) 3.73 -0.29 0.00", "Zn 49 (4 O) 3.77 -0.22 -0.03", "O 136 (In4) 3.89 -0.13 0.11", "O 149 (In3Zn) 3.90 -0.34 0.16", "Zn 70 (4 O) 4.00 -0.09 0.13"]}, "initial-state_shifts_in_r²SCAN_of_the_cell's_95_O": {"mean_change_from_the_perfect_film_of_the_14_within_4_Å_eV": 0.13, "greatest_eV": {"here": 0.68, "at_the_same_sites_in_the_perfect_film": 0.73}, "number_over_+0.8_eV": {"here": 0, "at_the_same_sites_in_the_perfect_film": 0}}, "rough_addition_to_the_shifts_beside_the_defect_if_it_were_alone,_with_no_background_or_free_carriers,_as_a_point_charge_in_the_film's_calculated_static_permittivity_eV": 0.18, "mean_seconds_for_one_hole_on_16_vCPUs,_with_the_last_two_starting_from_r²SCAN's_orbitals": {"the start in PBEsol": 273, "r²SCAN": 868, "LAK": 750, "HSE06": 2844}, "run_times": ["r²SCAN ground state, with core levels and field gradients, in VASP, 2 runs (168 atoms): 644 to 785 s each on 16 vCPUs (AMD EPYC).", "single points with a core hole in r²SCAN, then LAK, then HSE06, in VASP, 2 runs (168 atoms): 4,026 to 5,446 s each on 16 vCPUs (AMD EPYC).", "LAK ground state, with core levels and field gradients, in VASP (168 atoms): 1,097 s on 16 vCPUs (AMD EPYC).", "HSE06 ground state, with core levels and field gradients, in VASP (168 atoms): 2,440 s on 16 vCPUs (AMD EPYC)."]}